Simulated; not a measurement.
{"formula": "Cs4Au3As", "space_group": "Pmm2", "property": "electric field gradients and quadrupole couplings", "method": {"name": "r²SCAN", "program": "dft", "known_error": "These runs use's own PAW data, which differ from the ground state's."}, "notes": ["The gradients are for atoms at rest. Vzz is the tensor's principal value of largest size. A coupling is the size of eQVzz/h, for the isotope's tabulated quadrupole moment Q (Stone, IAEA, INDC(NDS)-0833, 2021). A site's number counts its element's sites in the structure's order.", "Spin–orbit coupling is left out, which can move the gradients at and beside Au. In our tests it moved some heavy elements' by next to nothing, and Bi's in Bi₂Se₃ by over half."], "caution": "Some of these results are doubtful; see the notes after them.", "structure": {"cell": {"a": 4.736, "b": 5.429, "c": 12.596}, "sites": [["Cs", "1a", 0, 0, 0], ["Cs", "1b", 0, 0.5, 0.497], ["Cs", "1c", 0.5, 0, 0.7079], ["Cs", "1d", 0.5, 0.5, 0.2055], ["Au", "1a", 0, 0, 0.2916], ["Au", "1b", 0, 0.5, 0.8242], ["Au", "1c", 0.5, 0, 0.4162], ["As", "1d", 0.5, 0.5, 0.8894]], "relaxed_in": "r²SCAN", "starting_structure": "a calculated one from the Alexandria database"}, "values": {"sites": {"Cs1": {"Vzz_1e21_V_per_m2": -1.56, "asymmetry": 0.97, "isotope": "133Cs", "quadrupole_coupling_size_MHz": 0.13, "highest_NQR_line_MHz": 0.025}, "Cs2": {"Vzz_1e21_V_per_m2": -7.62, "asymmetry": 0.17, "isotope": "133Cs", "quadrupole_coupling_size_MHz": 0.632, "highest_NQR_line_MHz": 0.135}, "Cs3": {"Vzz_1e21_V_per_m2": 12.5, "asymmetry": 0.08, "isotope": "133Cs", "quadrupole_coupling_size_MHz": 1.04, "highest_NQR_line_MHz": 0.223}, "Cs4": {"Vzz_1e21_V_per_m2": -6.45, "asymmetry": 0.56, "isotope": "133Cs", "quadrupole_coupling_size_MHz": 0.535, "highest_NQR_line_MHz": 0.111}, "Au1": {"Vzz_1e21_V_per_m2": 23.2, "asymmetry": 0.45, "Vzz_axis": "along b", "isotope": "197Au", "quadrupole_coupling_size_MHz": 307, "highest_NQR_line_MHz": 159}, "Au2": {"Vzz_1e21_V_per_m2": -48.9, "asymmetry": 0.23, "Vzz_axis": "along a", "isotope": "197Au", "quadrupole_coupling_size_MHz": 646, "highest_NQR_line_MHz": 326}, "Au3": {"Vzz_1e21_V_per_m2": 23.3, "asymmetry": 0.39, "Vzz_axis": "along b", "isotope": "197Au", "quadrupole_coupling_size_MHz": 308, "highest_NQR_line_MHz": 158}, "As": {"Vzz_1e21_V_per_m2": -18.2, "asymmetry": 0.4, "isotope": "75As", "quadrupole_coupling_size_MHz": 137, "highest_NQR_line_MHz": 70.2}}}, "ground_state": {"method": "r²SCAN", "program": "dft", "energy_above_hull_meV_per_atom": 58, "magnetic_order": "none"}, "notes_on_the_results": {"notes": ["By Löwdin's projections in the DFT code, Au1's d orbitals hold 9.80 electrons, and dxy + dx²−y² − (dxz + dyz)/2 − dz² is 0.00, with z along the axis of Vzz; Au2's d orbitals hold 9.66 electrons, and dxy + dx²−y² − (dxz + dyz)/2 − dz² is +0.16, with z along the axis of Vzz; Au3's d orbitals hold 9.80 electrons, and dxy + dx²−y² − (dxz + dyz)/2 − dz² is 0.00, with z along the axis of Vzz. These counts move charge from anions to cations, so they compare only between sites with like neighbours, and to about 0.03 electron. A positive imbalance makes Vzz more positive, but uneven p orbitals, which aren't counted, often outweigh it.", "The gradient at Au1, Au2 and Au3 is less sure than the known error says. Those of linear gold(I) were 11 to 38% too small, and those of square-planar gold(III) up to 1.9 mm/s off, most of all where the measured one is near zero.", "At Cs1, Cs2, Cs3, Cs4 and As, a coarser mesh of k-points may change the gradient by up to a quarter, or by 0.04 × 10²¹ V/m² where it is small.", "Where the asymmetry is near 1, Vzz's sign and axis say little.", "The remaining notes are on the crystal's structure and ground state.", "The ground state's bands, in r²SCAN, touch or overlap only slightly, and that functional can close a real gap.", "Spin–orbit coupling takes the ground state's density of states at the Fermi level from 0.11 to 0.19 per eV per atom."]}, "run_times": {"this_property": ["r²SCAN single point with electric field gradients (8 atoms, 1,300 k-points): 3.7 min on 4 vCPUs (Intel Xeon).", "r²SCAN single point with electric field gradients on a coarser k-mesh as a check (8 atoms, 616 k-points): 2.6 min on 4 vCPUs (Intel Xeon).", "r²SCAN single point (8 atoms, 288 k-points): 31 s on 4 vCPUs (AMD EPYC).", "Together these used 28 vCPU-minutes."]}}